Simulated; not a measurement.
{"property": "formation energy and charge levels of a defect in a 2D semiconductor or insulator", "host": "monolayer GaTe (GaSe type)", "formula": "GaTe", "defect": "an adatom of Se", "symbol": "Se_ad", "series": ["Adatoms on monolayer GaTe, with what is put in changing", "Monolayers with Se as an adatom, with the host changing"], "method": "Plane-wave PAW DFT in our DFT code, on a free-standing monolayer that repeats only in its plane, with no symmetry and no vibrations. r²SCAN+rVV10 made 95 rough relaxations in a cell of 36 sites at one k-point, from different sites, remade bonds, random moves and net spins, and from the lowest neutral shapes among 120 relaxations in a learned potential. The search had no starts from the learned potential PET-MAD. In 3,051 other cases its starts gave a neutral form over 0.1 eV (4% of a typical gap) below the other first starts' in 1.0%, and such a form of another defect in 2.4%. That test covered only neutral states. r²SCAN+rVV10 relaxed the lowest few at each charge in the main cell of 144 sites at Γ, and HSE06, which has no dispersion here, relaxed the lowest few of those, and each charge's shape at the next. r²SCAN+rVV10 also tried HSE06's lowest. rev-vdW-DF2 relaxed only r²SCAN+rVV10's lowest, or failing that HSE06's. Each of these three functionals has its own lattice, which is held. Forces were brought under 0.025 eV/Å. The charges from −2 to +2 were tried. The screened hybrid is a single point on HSE06's structure. It is r²SCAN with a share of exact exchange that follows the sheet's calculated screening, from 11% at short range to 100% at long range. Spin–orbit coupling is only in the values that name it, which are single points with any moment along the normal. Each listed charge's lowest state in the main cell was tested by our DFT code's search for lower electronic states. A charged cell is corrected to a lone defect by our own form of the dielectric-slab correction (after Komsa and others, Phys. Rev. X 4, 031044), with r²SCAN+rVV10's static polarisabilities and the far atoms' potentials. VASP 6.6.1 repeated r²SCAN+rVV10's structures as single points.", "lab_check_and_known_error": "This kind missed its lab check for levels, sites and ionisation energies, and passed it for the type of doping. The levels were measured by tunnelling in Mo and W dichalcogenides on substrates, while these sheets are free, and are themselves uncertain by 0.1 to 0.35 eV. With spin–orbit shifts added, HSE06's one-electron levels missed 21 measured depths by 0.30 eV on average (14% of the gap, against a mark of 10%), mostly by being shallower, and ordered 87% of clearly different pairs rightly. Its charge transition levels missed 12 by 0.29 eV (15%), the screened hybrid's by 0.27 (14%), and both ordered only 55% rightly. HSE06 had the measured type of doping in 24 of 26 cases, and the site, shape or spin in 10 of 14, some of them measured on thicker crystals, and two hosts' ionisation energies missed by 3% on average. Before doubtful measurements were set aside those were 25 of 29, 10 of 15 and, for three hosts, 6%. No formation energy was checked against a measurement. In r²SCAN+rVV10, and mostly in Mo and W dichalcogenides, a cell about twice as large moved formation energies and levels by 0.02 eV on average (under 1% of the mean energy or gap), though a shallow carrier's can move by 0.2. In that functional VASP repeated 49 formation energies to 0.02 eV on average (0.7% of their mean size), and 99 levels to under 0.01 eV (0.3% of the gap). In 59 cases from across this kind, a search with three times the starts found an HSE06 state that was over 0.1 eV lower (4% of a typical gap) at 10 of 195 charges, by up to 0.85 eV, though at none in a Mo or W dichalcogenide.", "definitions": "A defect counts as named while its guests stay near their sites and no other atom leaves its own by most of a bond. Other defects of the same atoms, such as swaps, weren't searched in full. Charge transition levels are thermodynamic, between the lowest shapes and spins found at each charge, and include the weakly screened energy of charging a sheet in vacuum. Of the band gaps, only the screened hybrid's and G₀W₀'s have that energy too, so a level just beyond another method's edge (a negative depth) can be inside a free sheet's gap. The screened hybrid's depths can be a few tenths of an eV too large, as its gap is mostly wider than G₀W₀'s and lacks spin–orbit coupling. A substrate or a dielectric would narrow the gap, and make donors and acceptors shallower. A carrier spreads over the cell if its mean weight on the outer half of the atoms is over 60% of that on all. A charge that is only such a carrier isn't counted, and a method that doesn't hold a charge has no value for its levels. A defect that is positive at mid-gap acts as a donor, and one that is negative as an acceptor, while a neutral one may still be a deep trap. There two charges are given where a level lies within 0.1 eV, and a neutral defect's spread carrier counts as given up. The screening length is 2π times the in-plane polarisability. One-electron levels are Kohn–Sham eigenvalues above that method's valence band, aligned by the far atoms with no charge correction. They're among the ten bands on either side of the last filled one, less those that spread over the cell. Without spin or spin–orbit coupling each holds two electrons. HSE06's solid reservoirs have r²SCAN+rVV10's cells, which are scaled to its own minimum unless they hold layers, chains or molecules. In a limit that is rich in one of the host's elements, the monolayer sets the other's, and no further compound is considered. A method in which the monolayer is unstable against its elements has no such limits. Heights count from the bent sheet, and nearest atoms are in Å from the defect's middle, with z along the normal. Moments are Hirshfeld's. A small v is a vacancy.", "notes": ["Se_ad(0) is counted, in r²SCAN+rVV10 and the runs that start from it, with another shape. There: One Se lies 2.12 Å beyond the sheet's outer plane of atoms, in line with a site of Te along the normal, with 1 Te at 2.42 Å.", "At the charge +2, HSE06 didn't hold a further hole at the defect.", "In the screened hybrid the charge +1 is stable over less than 0.15 eV, which is within the method's error."], "host_values": {"lattice_constants_Å": {"HSE06": [4.091], "r²SCAN+rVV10": [4.064], "rev-vdW-DF2": [4.107]}, "bonds_in_HSE06_Å": {"Ga–Ga": [2.45], "Ga–Te": [2.67]}, "band_gap_eV": {"HSE06": 2.17, "screened hybrid": 2.83, "r²SCAN+rVV10": 1.85, "rev-vdW-DF2": 1.45, "r²SCAN+rVV10 with spin–orbit coupling": 1.71, "G₀W₀ from r²SCAN, on HSE06's structure": 2.87}, "valence_band_from_the_vacuum_eV": {"HSE06": -5.73, "screened hybrid": -6.09, "r²SCAN+rVV10": -5.54, "rev-vdW-DF2": -5.5, "r²SCAN+rVV10 with spin–orbit coupling": -5.41}, "static_screening_length_in_r²SCAN+rVV10_Å": 44.5, "carriers_trapped_by_the_perfect_sheet": {"about": "In the same cells and methods, the sheet with no defect was searched for a pair of holes or of electrons that traps itself, from joined atoms and broken bonds, and in HSE06 for a single carrier, from a few distortions. A positive depth means that they are lower trapped than in the band, and a negative one that the state is metastable. No barrier to trapping was calculated, and none of this was checked against a measurement.", "states": [{"carriers": "a hole", "structure_in_HSE06": "No bond is made or broken. The largest moment is 0.07 μB, on Te.", "transition": "(+1/0)", "above_the_valence_band_eV": {"HSE06": -0.29, "screened hybrid": 0.07}}]}, "formation_energy_eV_per_formula_unit": {"HSE06": -0.93, "r²SCAN+rVV10": -0.72, "rev-vdW-DF2": -0.58}}, "formation_energy_when_neutral_eV": {"caution": "Some of these results are doubtful; see the notes after them.", "from solid Se (P3_121)": {"HSE06": 1.05, "r²SCAN+rVV10": 1.17, "rev-vdW-DF2": 1.15, "r²SCAN+rVV10 in VASP": 1.19}, "notes_on_the_results": {"caution": ["At the charge 0, r²SCAN+rVV10 has another shape or spin than HSE06, and rev-vdW-DF2 starts from that."]}}, "energy_released_as_the_free_neutral_atom_joins_the_sheet_eV": {"HSE06": 1.31, "r²SCAN+rVV10": 1.53, "rev-vdW-DF2": 1.67}, "charge_with_the_Fermi_level_at_mid_gap": {"HSE06": "0", "screened hybrid": "0", "r²SCAN+rVV10": "0", "rev-vdW-DF2": "0"}, "charges_stable_within_the_gap": {"HSE06": [0], "screened hybrid": [1, 0, -2]}, "charge_transition_levels": [{"transition": "(+1/0)", "from_the_vacuum_eV": {"HSE06": -5.92, "screened hybrid": -5.95}, "above_the_valence_band_eV": {"HSE06": -0.19, "screened hybrid": 0.14}, "below_the_conduction_band_eV": {"HSE06": 2.37, "screened hybrid": 2.7}, "notes_on_the_results": {"caution": ["In HSE06 and the screened hybrid the perfect sheet's own level for trapped holes is deeper than this one or within 0.2 eV of it, so in this step the defect holds them little better, if at all. At the charge 0, r²SCAN+rVV10 has another shape or spin than HSE06, and rev-vdW-DF2 starts from that."]}}, {"transition": "(0/-1)", "from_the_vacuum_eV": {"HSE06": -3.31, "screened hybrid": -3.37, "r²SCAN+rVV10": -3.45, "rev-vdW-DF2": -3.73, "r²SCAN+rVV10 with spin–orbit coupling": -3.45, "r²SCAN+rVV10 in VASP": -3.43}, "above_the_valence_band_eV": {"HSE06": 2.42, "screened hybrid": 2.72, "r²SCAN+rVV10": 2.09, "rev-vdW-DF2": 1.77, "r²SCAN+rVV10 with spin–orbit coupling": 1.95}, "below_the_conduction_band_eV": {"HSE06": -0.24, "screened hybrid": 0.11, "r²SCAN+rVV10": -0.24, "rev-vdW-DF2": -0.32, "r²SCAN+rVV10 with spin–orbit coupling": -0.24}, "notes_on_the_results": {"caution": ["At the charge 0, r²SCAN+rVV10 has another shape or spin than HSE06, and rev-vdW-DF2 starts from that. In HSE06 the charge -1 is never the lowest (negative U)."]}}, {"transition": "(-1/-2)", "caution": "Some of these results are doubtful; see the notes after them.", "from_the_vacuum_eV": {"HSE06": -3.6, "screened hybrid": -3.63, "r²SCAN+rVV10": -3.49, "rev-vdW-DF2": -3.72, "r²SCAN+rVV10 with spin–orbit coupling": -3.51, "r²SCAN+rVV10 in VASP": -3.45}, "above_the_valence_band_eV": {"HSE06": 2.13, "screened hybrid": 2.46, "r²SCAN+rVV10": 2.04, "rev-vdW-DF2": 1.78, "r²SCAN+rVV10 with spin–orbit coupling": 1.9}, "below_the_conduction_band_eV": {"HSE06": 0.05, "screened hybrid": 0.37, "r²SCAN+rVV10": -0.2, "rev-vdW-DF2": -0.32, "r²SCAN+rVV10 with spin–orbit coupling": -0.19}, "notes_on_the_results": {"caution": ["The defect overlaps its images, so this value depends on the cell's size. In r²SCAN+rVV10 it moves by +0.18 eV from Γ to the zone's boundary. In HSE06 the charge -1 is never the lowest (negative U)."]}}, {"transition": "(0/-2)", "caution": "Some of these results are doubtful; see the notes after them.", "from_the_vacuum_eV": {"HSE06": -3.46, "screened hybrid": -3.5, "r²SCAN+rVV10": -3.47, "rev-vdW-DF2": -3.72, "r²SCAN+rVV10 with spin–orbit coupling": -3.48, "r²SCAN+rVV10 in VASP": -3.44}, "above_the_valence_band_eV": {"HSE06": 2.27, "screened hybrid": 2.59, "r²SCAN+rVV10": 2.06, "rev-vdW-DF2": 1.77, "r²SCAN+rVV10 with spin–orbit coupling": 1.93}, "below_the_conduction_band_eV": {"HSE06": -0.1, "screened hybrid": 0.24, "r²SCAN+rVV10": -0.22, "rev-vdW-DF2": -0.32, "r²SCAN+rVV10 with spin–orbit coupling": -0.22}, "notes_on_the_results": {"caution": ["At the charge 0, r²SCAN+rVV10 has another shape or spin than HSE06, and rev-vdW-DF2 starts from that."]}}], "agreement_of_the_methods": "HSE06, r²SCAN+rVV10 and rev-vdW-DF2 agree on the sign of the formation energy from the elements, and span 0.12 eV, or 10% of the largest. HSE06, screened hybrid, r²SCAN+rVV10 and rev-vdW-DF2 agree on its charge at mid-gap. From the vacuum, the 2 functionals' (+1/0) levels span 0.03 eV, or 1% of HSE06's gap. From the vacuum, the 4 functionals' (0/-1) levels span 0.42 eV, or 19% of HSE06's gap. From the vacuum, the 4 functionals' (-1/-2) levels span 0.23 eV, or 11% of HSE06's gap. From the vacuum, the 4 functionals' (0/-2) levels span 0.26 eV, or 12% of HSE06's gap.", "states": [{"charge": 1, "method": "HSE06", "net_spin_μB": 1, "structure": "One Se lies 2.06 Å beyond the sheet's outer plane of atoms, in line with a site of Te along the normal, with 1 Te at 2.46 Å.", "largest_moments_μB": ["Se 0.76", "Te 0.08"], "Bader_charges_e": ["Se -0.16"], "one_electron_levels_in_the_gap_eV": {"HSE06": ["2.06: up, empty, 47% on Te, 44% on Ga, 9% on Se", "0.20: down, empty, 70% on Se, 17% on Te, 13% on Ga"]}, "charge_correction_eV": 0.67, "nearest_atoms": ["Se 0.00 0.00 4.48", "Te -0.01 -0.05 2.03", "Ga 2.28 1.32 1.15", "Ga -2.28 1.32 1.15", "Ga 0.00 -2.66 1.15"], "next_states_found": [{"higher_by_eV": {"HSE06": 0.08}, "net_spin_μB": 1, "structure": "One Te lies 0.40 Å outwards and 1.04 Å sideways from a site of Te, with 1 Se at 2.48 Å and 2 Ga at 2.69 Å. From it, that site's other neighbours are 1 Ga at 3.84 Å. One Se lies 1.06 Å outwards and 1.36 Å sideways from a site of Te, with 1 Ga at 2.41 Å and 1 Te at 2.48 Å. The sheet bends by 0.2 Å across the cell."}]}, {"charge": 0, "method": "HSE06", "net_spin_μB": 0, "structure": "One Te lies 0.40 Å outwards and 1.02 Å sideways from a site of Te, with 1 Se at 2.48 Å and 2 Ga at 2.69 Å. From it, that site's other neighbours are 1 Ga at 3.86 Å. One Se lies 1.03 Å outwards and 1.38 Å sideways from a site of Te, with 1 Ga at 2.42 Å and 1 Te at 2.48 Å. The sheet bends by 0.2 Å across the cell.", "Bader_charges_e": ["Te -0.10", "Se -0.55"], "one_electron_levels_in_the_gap_eV": {"HSE06": [], "r²SCAN+rVV10 with spin–orbit coupling": ["0.11 (×2): filled", "0.31 (×2): filled"]}, "nearest_atoms": ["Te 1.12 -0.41 3.03", "Se -1.12 0.41 3.70", "Ga -2.05 1.30 1.65", "Ga 2.43 1.27 1.40", "Ga 0.38 -2.43 1.42", "Te -4.24 0.11 2.59", "Te 4.53 0.03 2.51", "Te 2.44 -3.70 2.53", "Te -1.96 3.80 2.60", "Te -1.80 -3.41 2.63", "Ga -1.81 1.20 -0.82", "Te 2.26 3.62 2.63"], "next_states_found": [{"higher_by_eV": {"HSE06": 0.07}, "net_spin_μB": 0, "structure": "One Se lies 2.17 Å beyond the sheet's outer plane of atoms, in line with a site of Te along the normal, with 1 Te at 2.42 Å."}]}, {"charge": -1, "method": "HSE06", "net_spin_μB": 1, "structure": "One Se lies 2.17 Å beyond the sheet's outer plane of atoms, leaning from its nearest atom, with 1 Te at 2.55 Å.", "largest_moments_μB": ["Se 0.35", "Ga 0.21", "Te 0.11", "Ga 0.09", "Te 0.05", "Te 0.05"], "Bader_charges_e": ["Se -0.61"], "one_electron_levels_in_the_gap_eV": {"HSE06": ["0.50 (×2): up, filled, 66% on Se, 19% on Te, 16% on Ga", "1.23: up, filled, 40% on Ga, 33% on Te, 27% on Se", "0.63: down, filled, 71% on Se, 16% on Te, 13% on Ga", "0.67: down, filled, 62% on Se, 20% on Te, 17% on Ga", "2.09: down, empty, 42% on Ga, 41% on Te, 17% on Se"], "r²SCAN+rVV10 with spin–orbit coupling": ["0.37: filled", "0.46: filled", "0.58: filled", "0.66: filled", "0.99: filled", "1.62: empty"]}, "charge_correction_eV": 0.72, "nearest_atoms": ["Se 0.00 0.00 4.74", "Te 1.39 0.81 2.76", "Te -0.53 -2.68 2.64", "Te -2.60 0.89 2.64", "Ga 1.48 -1.48 1.36", "Ga -0.54 2.03 1.36"], "next_states_found": [{"higher_by_eV": {"HSE06": 0.11}, "net_spin_μB": 1, "structure": "One Te lies 0.74 Å beyond the sheet's outer plane of atoms, with 1 Ga at 2.60 Å, 1 Se at 2.74 Å and 1 Te at 2.92 Å. One Se lies 0.38 Å outwards and 1.01 Å sideways from a site of Te, with 2 Ga at 2.47 Å and 1 Te at 2.74 Å. From it, that site's other neighbours are 1 Ga at 3.43 Å. Around a taken site of Te, Ga–Ga has closed from 4.09 to 3.16 Å. Of the host's atoms, these have drawn apart: Ga–Te from 2.67 to 4.14 Å. The sheet bends by 0.1 Å across the cell."}]}, {"charge": -2, "method": "HSE06", "net_spin_μB": 0, "structure": "One Te lies 0.69 Å beyond the sheet's outer plane of atoms, with 1 Ga at 2.62 Å, 1 Se at 2.72 Å and 1 Te at 2.97 Å. One Se lies 0.30 Å outwards and 1.06 Å sideways from a site of Te, with 2 Ga at 2.46 and 2.50 Å and 1 Te at 2.72 Å. From it, that site's other neighbours are 1 Ga at 3.52 Å. Of the host's atoms, these have drawn together: Ga–Ga from 4.09 to 2.49 Å. Of the host's atoms, these have drawn apart: Ga–Te from 2.67 to 3.77 Å and Ga–Te from 2.67 to 4.08 Å. The sheet bends by 0.2 Å across the cell.", "Bader_charges_e": ["Te -0.19", "Se -0.68"], "one_electron_levels_in_the_gap_eV": {"HSE06": ["0.05 (×2): filled, 63% on Te, 35% on Ga", "0.15: filled, 68% on Te, 25% on Ga, 6% on Se", "0.60: filled, 67% on Te, 23% on Ga, 10% on Se", "0.69: filled, 50% on Te, 47% on Ga"], "r²SCAN+rVV10 with spin–orbit coupling": ["0.04 (×2): filled", "0.16 (×2): filled", "0.51 (×2): filled", "0.61 (×2): filled"]}, "charge_correction_eV": 2.64, "nearest_atoms": ["Te 1.33 0.22 3.32", "Se -1.33 -0.22 2.92", "Ga -1.45 1.64 1.24", "Ga 1.04 1.77 1.24", "Ga -0.60 -2.08 1.48", "Te 4.28 0.04 3.01", "Te -4.61 0.16 2.67", "Te -2.57 -3.50 2.58", "Te 1.61 -3.25 2.58", "Ga 3.77 -2.05 1.48", "Te 1.75 3.98 2.53", "Ga -4.54 -2.10 1.40", "Te -2.35 3.80 2.58", "Ga -0.42 -2.01 -0.99"], "next_states_found": [{"higher_by_eV": {"HSE06": 0.06}, "net_spin_μB": 0, "structure": "One Te lies 0.48 Å outwards and 1.02 Å sideways from a site of Te, with 1 Se at 2.65 Å and 2 Ga at 2.66 and 2.68 Å. From it, that site's other neighbours are 1 Ga at 3.52 Å. One Se lies 0.57 Å beyond the sheet's outer plane of atoms, bridging two atoms, with 1 Ga at 2.43 Å and 2 Te at 2.65 and 2.92 Å. Of the host's atoms, these have drawn together: Ga–Ga from 4.09 to 2.49 Å. Of the host's atoms, these have drawn apart: Ga–Te from 2.67 to 3.91 Å and Ga–Te from 2.67 to 3.94 Å. The sheet bends by 0.2 Å across the cell."}, {"higher_by_eV": {"HSE06": 0.43}, "net_spin_μB": 0, "structure": "One Se lies 2.25 Å beyond the sheet's outer plane of atoms, leaning from its nearest atom, with 1 Te at 2.53 Å. The sheet bends by 0.2 Å across the cell."}]}], "lowest_neutral_shapes_of_the_search": [{"method": "r²SCAN+rVV10, roughly, in the small cell", "above_the_lowest_eV": 0.0, "net_spin_μB": 0, "structure": "One Se lies 2.15 Å beyond the sheet's outer plane of atoms, in line with a site of Te along the normal, with 1 Te at 2.42 Å."}, {"method": "r²SCAN+rVV10, roughly, in the small cell", "above_the_lowest_eV": 0.25, "net_spin_μB": 0, "structure": "One Se lies 0.96 Å beyond the sheet's outer plane of atoms, bridging two atoms, with 1 Ga at 2.38 Å and 2 Te at 2.55 and 3.04 Å. Of the host's atoms, these have drawn apart: Ga–Te from 2.66 to 3.72 Å."}], "run_times": ["r²SCAN+rVV10 single point in our DFT code (36 atoms): 15 s on 4 vCPUs (AMD EPYC).", "r²SCAN+rVV10 rough relaxations of the search, up to eight in turn, in our DFT code, 17 runs (37 atoms): 65 to 1,406 s each on 4 vCPUs (AMD EPYC 9755).", "relaxations with a learned potential, and not DFT (37 atoms): 4 s on one shared H100.", "r²SCAN+rVV10 single point in our DFT code, 5 runs (144 to 145 atoms): 76 to 388 s each on 16 vCPUs (AMD EPYC, AMD EPYC 9755, Intel Xeon Platinum 8488C).", "r²SCAN+rVV10 relaxation in our DFT code, 10 runs (145 atoms): 272 to 1,310 s each on 16 vCPUs (AMD EPYC 9755).", "r²SCAN+rVV10 relaxation in our DFT code, in which at least one calculation stopped for want of memory, 4 runs (145 atoms): 603 to 1,392 s each on 16 vCPUs (AMD EPYC 9755).", "r²SCAN+rVV10 relaxation in our DFT code, 4 runs (145 atoms): 21 to 36 s each on one H100.", "HSE06 single point in our DFT code (144 atoms): 19 s on one H200.", "HSE06 relaxation in our DFT code, 15 runs (145 atoms): 16 to 46 s each on one H100.", "HSE06 search for a lower electronic state in our DFT code, 7 runs (145 atoms): 52 to 110 s each on one H100.", "screened hybrid single point in our DFT code (144 atoms): 62 s on one H200.", "screened hybrid single point with a search for a lower electronic state in our DFT code, 4 runs (145 atoms): 88 to 375 s each on one H100.", "rev-vdW-DF2 single point in our DFT code (144 atoms): 58 s on 16 vCPUs (AMD EPYC).", "rev-vdW-DF2 relaxation with a search for a lower electronic state in our DFT code, 4 runs (145 atoms): 265 to 1,283 s each on 16 vCPUs (AMD EPYC 9755).", "r²SCAN+rVV10 search for a lower electronic state in our DFT code, in which at least one calculation stopped for want of memory, 4 runs (145 atoms): 389 to 694 s each on 16 vCPUs (AMD EPYC 9755, Intel Xeon 6975P-C).", "r²SCAN+rVV10 search for a lower electronic state in our DFT code, 4 runs (145 atoms): 16 to 21 s each on one H100.", "r²SCAN+rVV10 spin–orbit single point in our DFT code (144 atoms): 23 s on one H200.", "r²SCAN+rVV10 spin–orbit single point with a search for a lower electronic state in our DFT code, 3 runs (145 atoms): 20 to 65 s each on one H100.", "r²SCAN+rVV10 search for a lower electronic state in our DFT code (145 atoms): 1,155 s on 16 vCPUs (AMD EPYC 9755)."]}